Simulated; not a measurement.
{"defect": "interstitial O", "place": "0.2 Å into the orthorhombic Hf₀.₅Zr₀.₅O₂ from interface 1, orthorhombic Hf₀.₅Zr₀.₅O₂(100) under amorphous SiO₂", "stack": "orthorhombic Hf₀.₅Zr₀.₅O₂(100) on amorphous SiO₂", "series": ["interstitial O in a stack of orthorhombic Hf₀.₅Zr₀.₅O₂(100) on amorphous SiO₂, by its depth at interface 1, orthorhombic Hf₀.₅Zr₀.₅O₂(100) under amorphous SiO₂"], "model": "The clean cell has 261 atoms and is 11.3 × 11.3 Å in the plane. It repeats 13 Å of orthorhombic Hf₀.₅Zr₀.₅O₂ and 13 Å of amorphous SiO₂, with no vacuum. The periodic stack has 13 Å of orthorhombic Hf₀.₅Zr₀.₅O₂(100), at its own lattice, and 13 Å of amorphous SiO₂, with two abrupt interfaces and no hydrogen. The crystal's longest axis is normal to the interfaces, so it is polarised along them, and not across them. The glass was melted and quenched between the crystal's faces, with springs to keep the crystal whole, on the learned potential NEP89, and then annealed on the learned potential PET-MAD, while a restraint kept the layers from polarising along the normal. This one was chosen from 8 that r²SCAN relaxed, by their energies, gaps, built-in fields and odd coordinations. It was made with Hf, of which Zr then replaced half, in an ordered pattern. r²SCAN aged it by keeping whichever of 252 local disturbances lowered it, and relaxed its atoms and its period. It is one model of many possible local structures.", "method": "Plane-wave PAW DFT in our DFT code, with waves that fade out about a cutoff of 510 eV and end at 561, the one k-point (¼, ¼, ¼) and 0.01 eV of Gaussian smearing. The meta-GGA r²SCAN and the screened hybrid HSE06 each relaxed all the atoms, at a fixed lattice. The learned potential PET-MAD, which knows no charge, relaxed 108 starts near this site and proposed 32 forms. Rough neutral single points, and then the relaxed states' orbitals, suggested which charges could be stable with the Fermi level between about -0.2 and 5.8 eV on HSE06's scale below. No charge past ±4 was tried, nor past ±2 in a cell that differs from the clean one only by an O atom or an added H. r²SCAN relaxed the likeliest forms, and some that were built by rule, with the charge +2, +1, 0, −1 or −2. In each charge that it held, it also relaxed any new form among the lowest two that another learned potential found from those forms and 32 or more distortions. That search had two rounds, whose starts and forms are counted together, repeats included. The second had more and other distortions, and handed up to twice as many forms to r²SCAN. HSE06 relaxed the lowest of them and further starts, with the charge +2, +1, 0, −1 or −2. Each charge's lowest state was then solved again, in every functional, with a free spin and a search for lower electronic states. A charge counts only if it stays at the defect. Its periodic images are removed by this study's own solution of Komsa and Pasquarello's model, with a Gaussian charge and a fitted dipole between layers of calculated permittivity, lined up at the far atoms. As a check, HSE06 relaxed each state again in a cell of twice the area, without that search. A layer's band edges are calculated apart, in the same functional on a k-mesh, and lined up by the potential at its inner atoms. They are the bulk material's, and lack a thin layer's confinement, though a monolayer's are those of the lone sheet. A crystal's have r²SCAN's shift from spin–orbit coupling, which nothing else has, and a glass's lie in the tails of its bands. No energy has vibrations or temperature.", "known_errors": "Against 10 measured levels of dangling bonds at Si and SiC under SiO₂, HSE06 was 0.58 eV off on average (28% of the gap). That failed our check, as it did no better between like cases than predicting no change. On Si its +1/0 levels were on average 0.31 eV too low (28%), and its 0/−1 levels 0.13 eV too high (12%). On SiC those of a C adatom over a second-layer C, which may not be the measured centre, were 2.01 eV too high (62%). Against 46 measured levels of main-group defects in bulk crystals, placed in the middle of such stacks' channels, HSE06 gave a value for 43, and was 0.13 eV off on average (7% of the gap). That missed our marks, but beat predicting no change between like cases. Against 24 measured levels of transition metals placed likewise, HSE06 was 0.18 eV off on average (13% of the gap). That passed our check. Against 9 measured levels in insulators, which are less surely assigned, HSE06 gave a value for 7, and was 0.54 eV off on average (8% of the insulator's calculated gap), mostly too low. That missed our marks, but beat predicting no change between like cases. Against 36 measured valence offsets at insulators, HSE06 was 0.73 eV off on average (36% of their size), mostly too low. That missed our marks, but beat predicting no change between like cases. HSE06's isotropic hyperfine couplings were a median of 22% from 9 measured ones. That missed our marks, but beat predicting no change between like cases. A 4×4 k-mesh moved r²SCAN's formation energies of seven defects by up to 0.03 eV (about 1%) in a stack on Si that is 12 Å wide, and a Si vacancy's by 0.18 eV (about 5%) in one of 11 Å. The search for forms had one round unless the method says two, and it can miss a lower one, above all in a glass. After one round, a harder search put some charge over 0.1 eV lower in r²SCAN in 18 of 70 random defects, by 0.55 eV on average (19% of those formation energies) and up to 1.3. After two, a third round did so in 8 of 50 others, by 0.47 eV on average (23% of those formation energies) and up to 1.0. A state with fewer than two unpaired electrons had our DFT code's light search for lower electronic states, and its standard one lowered none of 180 such states. In 139 defects, VASP's r²SCAN levels on the same structures differed by 0.02 eV on average (0.8% of the first layer's HSE06 gap).", "notes": ["In HSE06's charge +1, 0, −1 and −2 the added atom has displaced one of the stack's own, which leaves O243 or O98 as the interstitial. "], "conventions": "Edges, levels and orbitals count from each functional's own valence edge of orthorhombic Hf₀.₅Zr₀.₅O₂, where that layer comes nearest to the defect. A formation energy has the Fermi level there, and exchanges atoms with O₂ molecules. Atoms keep their numbers in the clean stack. The near atoms' places count from the defect's centre, with z across the layers. Each is at its periodic image nearest that, so a bond may cross the cell's edge. An IAO charge is an atom's charge in our DFT code's intrinsic atomic orbitals. A distortion includes any shift of whole layers against each other, which so small a cell can exaggerate.", "band_edges_eV": {"HSE06": {"orthorhombic Hf₀.₅Zr₀.₅O₂": {"valence": 0.0, "conduction": 5.57}, "amorphous SiO₂": {"valence": -0.61, "conduction": 6.86}}, "HISS": {"orthorhombic Hf₀.₅Zr₀.₅O₂": {"valence": 0.0, "conduction": 6.44}, "amorphous SiO₂": {"valence": -0.66, "conduction": 7.89}}, "TASK": {"orthorhombic Hf₀.₅Zr₀.₅O₂": {"valence": 0.0, "conduction": 5.2}, "amorphous SiO₂": {"valence": -0.61, "conduction": 7.89}}, "r²SCAN": {"orthorhombic Hf₀.₅Zr₀.₅O₂": {"valence": 0.0, "conduction": 4.45}, "amorphous SiO₂": {"valence": -0.52, "conduction": 5.84}}, "G₀W₀ from HSE06, in the bulk crystal, on HSE06's scale, with no like correction to the defect's levels": {"known_error": "G₀W₀'s edges aren't shown to be better than the hybrids'. It has no vertex terms or vibrations, its gap of Si is 1.41 eV, or 26% over the 1.12 measured at room temperature, and a start from r²SCAN made seven crystals' gaps 6 to 15% narrower.", "orthorhombic Hf₀.₅Zr₀.₅O₂": {"valence": -0.77, "conduction": 5.62}}}, "lowest held charges as the Fermi level rises through the gap of orthorhombic Hf₀.₅Zr₀.₅O₂": {"HSE06": ["+1", "0", "−2"], "HISS": ["+1", "0", "−2"], "TASK": ["+1", "−2"], "r²SCAN": ["+1", "0", "−2"]}, "charge_transition_levels": [{"charges": "+1/0", "eV": {"HSE06": 1.8, "HISS": 2.41, "TASK": 1.3, "r²SCAN": 0.97}, "against orthorhombic Hf₀.₅Zr₀.₅O₂": {"in the gap": ["HSE06", "HISS", "TASK", "r²SCAN"]}, "in_HSE06": {"both_charges_can_be_the_lowest": true, "mass_weighted_distortion_angstrom_root_u": 7.4, "note": "The two charges differ in their bonds, so the distortion and any relaxation energy include that rebonding, which may have a barrier.", "from the edges of orthorhombic Hf₀.₅Zr₀.₅O₂, eV": {"over_valence": 1.8, "under_conduction": 3.76}, "from the edges of amorphous SiO₂, eV": {"over_valence": 2.41, "under_conduction": 5.06}, "at the fixed atoms of charge +1": {"vertical_level_eV": 3.69, "relaxation_energy_eV": 1.89}, "eV in a cell of twice the area": 1.8}}, {"charges": "0/−1", "eV": {"HSE06": 2.76, "HISS": 3.37, "TASK": 1.75, "r²SCAN": 1.77}, "against orthorhombic Hf₀.₅Zr₀.₅O₂": {"in the gap": ["HSE06", "HISS", "TASK", "r²SCAN"]}, "in_HSE06": {"both_charges_can_be_the_lowest": false, "mass_weighted_distortion_angstrom_root_u": 12.1, "note": "The two charges differ in their bonds, so the distortion and any relaxation energy include that rebonding, which may have a barrier.", "from the edges of orthorhombic Hf₀.₅Zr₀.₅O₂, eV": {"over_valence": 2.76, "under_conduction": 2.81}, "from the edges of amorphous SiO₂, eV": {"over_valence": 3.36, "under_conduction": 4.11}, "eV in a cell of twice the area": 2.87}}, {"charges": "0/−2", "eV": {"HSE06": 1.98, "HISS": 2.57, "TASK": 1.04, "r²SCAN": 1.14}, "against orthorhombic Hf₀.₅Zr₀.₅O₂": {"in the gap": ["HSE06", "HISS", "TASK", "r²SCAN"]}, "in_HSE06": {"both_charges_can_be_the_lowest": true, "mass_weighted_distortion_angstrom_root_u": 11.9, "note": "The two charges differ in their bonds, so the distortion and any relaxation energy include that rebonding, which may have a barrier.", "from the edges of orthorhombic Hf₀.₅Zr₀.₅O₂, eV": {"over_valence": 1.98, "under_conduction": 3.59}, "from the edges of amorphous SiO₂, eV": {"over_valence": 2.59, "under_conduction": 4.89}, "eV in a cell of twice the area": 2.05}}, {"charges": "−1/−2", "eV": {"HSE06": 1.2, "HISS": 1.77, "TASK": 0.34, "r²SCAN": 0.51}, "against orthorhombic Hf₀.₅Zr₀.₅O₂": {"in the gap": ["HSE06", "HISS", "TASK", "r²SCAN"]}, "in_HSE06": {"both_charges_can_be_the_lowest": false, "mass_weighted_distortion_angstrom_root_u": 7.1, "note": "The two charges differ in their bonds, so the distortion and any relaxation energy include that rebonding, which may have a barrier.", "from the edges of orthorhombic Hf₀.₅Zr₀.₅O₂, eV": {"over_valence": 1.2, "under_conduction": 4.37}, "from the edges of amorphous SiO₂, eV": {"over_valence": 1.81, "under_conduction": 5.67}, "at the fixed atoms of charge −1": {"vertical_level_eV": 3.15, "relaxation_energy_eV": 1.95}, "eV in a cell of twice the area": 1.22}}], "U = E(q+1) + E(q−1) − 2E(q), in eV, by q": {"0": {"HSE06": 0.95, "HISS": 0.96, "TASK": 0.44, "r²SCAN": 0.79}, "−1": {"HSE06": -1.56, "HISS": -1.6, "TASK": -1.41, "r²SCAN": -1.25}}, "charge_states": [{"charge": "+1", "formation_energy_eV": {"HSE06": -0.76, "HISS": -1.38, "r²SCAN": -0.09}, "in_HSE06": {"net_spin_moment_mu_B": 1, "atoms": [{"atom": "O262", "bonds_angstrom": {"Hf37": 2.117, "Zr31": 2.119, "Zr42": 2.215}, "bond_angles_degrees": [104.8, 123.9, 128.5], "iao_charge": -0.82}, {"atom": "O243", "bonds_angstrom": {"O98": 1.306, "Hf46": 2.294}, "bond_angles_degrees": [68.2], "iao_charge": -0.1, "iao_charge_in_the_clean_stack": -0.7}, {"atom": "O98", "bonds_angstrom": {"O243": 1.306, "Hf46": 2.177, "Zr42": 2.236}, "bond_angles_degrees": [78.0, 122.1, 132.1], "iao_charge": -0.27, "iao_charge_in_the_clean_stack": -0.81}, {"atom": "Zr31", "bonds_angstrom": {"O51": 2.087, "O101": 2.117, "O262": 2.119, "O81": 2.134, "O79": 2.161, "O117": 2.202, "O67": 2.275}, "iao_charge": 1.63, "iao_charge_in_the_clean_stack": 1.62}, {"atom": "Hf37", "bonds_angstrom": {"O83": 2.051, "O80": 2.112, "O262": 2.117, "O107": 2.165, "O121": 2.217, "O118": 2.234, "O66": 2.236}, "iao_charge": 1.56, "iao_charge_in_the_clean_stack": 1.55}, {"atom": "Zr42", "bonds_angstrom": {"O106": 2.021, "O118": 2.105, "O130": 2.119, "O132": 2.17, "O262": 2.215, "O98": 2.236, "O197": 2.266}, "iao_charge": 1.64, "iao_charge_in_the_clean_stack": 1.64}], "new_bonds_angstrom": {"Zr31–O262": 2.12, "Hf37–O262": 2.12, "Zr42–O262": 2.21, "O98–O243": 1.31}, "broken_bonds_angstrom": {"Zr31–O98": 4.08, "Hf37–O98": 3.92, "Zr42–O243": 3.26}, "largest_move_of_a_host_atom_angstrom": {"within 5 Å": 2.67, "beyond": 0.17}, "hirshfeld_spins": {"O243": 0.62, "O98": 0.32}, "hyperfine_couplings_MHz": [{"atom": "O243", "isotope": "O-17", "isotropic": -49.3, "principal_values": [-279.0, 62.8, 68.4]}, {"atom": "O98", "isotope": "O-17", "isotropic": -36.7, "principal_values": [-157.3, 21.2, 26.1]}, {"atom": "Zr42", "isotope": "Zr-91", "isotropic": -5.4, "principal_values": [-10.4, -3.2, -2.6]}, {"atom": "Hf46", "isotope": "Hf-177", "isotropic": -7.0, "principal_values": [-7.8, -7.0, -6.3]}], "included_correction_for_periodic_images_eV": 0.03, "near_atoms_angstrom": {"O262": [-0.17, -0.07, -0.05], "Hf37": [-0.36, 1.93, -0.69], "Zr31": [0.87, -1.57, -1.14], "Zr42": [-1.74, -0.33, 1.49], "O117": [2.35, -0.92, 0.35], "O98": [0.19, -0.11, 2.61], "O121": [0.89, 2.19, 1.12], "Hf46": [2.01, 0.59, 1.65], "O118": [-2.17, 1.5, 0.54], "O83": [1.48, 1.77, -1.58], "O130": [-1.32, -2.33, 0.91], "O51": [0.34, -0.48, -2.84], "O80": [-1.77, 1.19, -2.08], "O106": [-3.21, -0.84, 0.2], "O81": [-0.82, -2.75, -1.7], "O101": [1.26, -3.16, 0.2], "O243": [0.61, 0.79, 3.45], "O79": [2.7, -1.09, -2.18], "O107": [-0.96, 3.71, 0.39], "O197": [-2.12, 1.28, 3.04], "O66": [-0.65, 3.46, -2.3], "O67": [1.55, -3.35, -2.38], "O132": [-3.19, -0.88, 3.0]}}, "change of HSE06's formation energy in a cell of twice the area, eV": 0.01, "higher_forms_without_the_electronic_search": {"HSE06": [{"eV_higher": 0.18, "net_spin_moment_mu_B": 1, "new_bonds_angstrom": {"Zr31–O262": 2.14, "Hf37–O262": 2.16, "Zr42–O262": 2.29, "Hf46–O262": 2.56, "O98–O243": 1.3}, "broken_bonds_angstrom": {"Zr31–O98": 4.52, "Hf37–O98": 4.64, "Hf46–O98": 3.04}}], "r²SCAN": [{"eV_higher": 0.19, "net_spin_moment_mu_B": 1, "new_bonds_angstrom": {"Zr31–O262": 2.14, "Hf37–O262": 2.15, "Zr42–O262": 2.27, "Hf46–O262": 2.65, "O98–O243": 1.33}, "broken_bonds_angstrom": {"Zr31–O98": 4.44, "Hf37–O98": 4.64, "Hf46–O98": 3.03}}]}}, {"charge": "0", "formation_energy_eV": {"HSE06": 1.04, "HISS": 1.03, "r²SCAN": 0.88}, "in_HSE06": {"net_spin_moment_mu_B": 0, "atoms": [{"atom": "O262", "bonds_angstrom": {"Hf37": 2.121, "Zr31": 2.137, "Zr42": 2.319, "Hf46": 2.427}, "bond_angles_degrees": [93.7, 98.0, 100.7, 104.3, 124.7, 125.5], "iao_charge": -0.82}, {"atom": "Zr31", "bonds_angstrom": {"O51": 2.098, "O101": 2.105, "O262": 2.137, "O81": 2.14, "O79": 2.152, "O117": 2.177, "O67": 2.261}, "iao_charge": 1.63, "iao_charge_in_the_clean_stack": 1.62}, {"atom": "O98", "bonds_angstrom": {"O243": 1.447, "Zr42": 2.079, "Hf46": 2.226}, "bond_angles_degrees": [64.0, 75.7, 107.1], "iao_charge": -0.4, "iao_charge_in_the_clean_stack": -0.81}, {"atom": "Hf37", "bonds_angstrom": {"O83": 2.078, "O80": 2.121, "O262": 2.121, "O107": 2.158, "O121": 2.165, "O118": 2.188, "O66": 2.237}, "iao_charge": 1.55, "iao_charge_in_the_clean_stack": 1.55}], "new_bonds_angstrom": {"Zr31–O262": 2.14, "Hf37–O262": 2.12, "Zr42–O262": 2.32, "Hf46–O262": 2.43, "O98–O243": 1.45}, "broken_bonds_angstrom": {"Zr31–O98": 3.72, "Hf37–O98": 4.28}, "largest_move_of_a_host_atom_angstrom": {"within 5 Å": 2.66, "beyond": 0.1}, "included_correction_for_periodic_images_eV": 0.0, "near_atoms_angstrom": {"O262": [0.0, 0.0, 0.0], "Hf37": [-0.33, 1.98, -0.68], "Zr31": [0.91, -1.57, -1.14], "Zr42": [-1.6, -0.32, 1.64], "Hf46": [1.77, 0.48, 1.59], "O117": [2.4, -0.94, 0.31], "O98": [0.23, -0.88, 2.46], "O118": [-2.06, 1.52, 0.58], "O121": [0.99, 2.3, 1.0], "O243": [0.1, 0.52, 2.79], "O83": [1.5, 1.8, -1.64], "O130": [-1.34, -2.38, 0.92], "O51": [0.35, -0.46, -2.83], "O80": [-1.75, 1.2, -2.05], "O106": [-3.12, -0.8, 0.24], "O81": [-0.8, -2.73, -1.7], "O101": [1.27, -3.14, 0.21], "O79": [2.71, -1.09, -2.21], "O107": [-0.96, 3.76, 0.38], "O66": [-0.65, 3.48, -2.31], "O67": [1.57, -3.33, -2.38]}}, "change of HSE06's formation energy in a cell of twice the area, eV": 0.0, "higher_forms_without_the_electronic_search": {"HSE06": [{"eV_higher": 0.14, "net_spin_moment_mu_B": 0, "new_bonds_angstrom": {"Zr31–O262": 2.09, "Hf37–O262": 2.11, "Zr41–O98": 2.2, "Zr42–O262": 2.29, "Hf46–O262": 2.61, "O98–O121": 1.46}, "broken_bonds_angstrom": {"Zr31–O98": 5.01, "Hf37–O98": 3.07, "Zr42–O98": 3.41}}], "r²SCAN": [{"eV_higher": 0.09, "net_spin_moment_mu_B": 0, "new_bonds_angstrom": {"Zr31–O262": 2.09, "Hf37–O262": 2.11, "Zr41–O98": 2.22, "Zr42–O262": 2.28, "Hf46–O262": 2.68, "O98–O121": 1.49}, "broken_bonds_angstrom": {"Zr31–O98": 5.01, "Hf37–O98": 3.08, "Zr42–O98": 3.4}}, {"eV_higher": 0.3, "net_spin_moment_mu_B": 0, "new_bonds_angstrom": {"Zr31–O262": 2.08, "Hf37–O262": 2.1, "Zr42–O262": 2.24, "O98–O243": 1.48}, "broken_bonds_angstrom": {"Zr31–O98": 3.9, "Hf37–O98": 4.0, "Zr42–O243": 3.18}}, {"eV_higher": 0.34, "net_spin_moment_mu_B": 0, "new_bonds_angstrom": {"Zr31–O262": 2.12, "Hf37–O262": 2.05, "Zr42–O262": 2.41, "Hf46–O262": 2.39, "Hf47–O98": 2.2, "O98–O130": 1.46}, "broken_bonds_angstrom": {"Hf37–O98": 4.31, "Zr42–O130": 3.04, "Hf46–O98": 3.45}}, {"eV_higher": 0.48, "net_spin_moment_mu_B": 0, "new_bonds_angstrom": {"Zr31–O262": 2.21, "Hf37–O262": 2.08, "Hf46–O262": 2.38, "O98–O262": 1.45}, "broken_bonds_angstrom": {"Hf37–O98": 2.99, "Hf46–O98": 3.2}}, {"eV_higher": 0.52, "net_spin_moment_mu_B": 0, "new_bonds_angstrom": {"Zr22–O262": 2.54, "Zr31–O262": 2.1, "Zr32–O81": 2.8, "Hf38–O262": 2.21, "O81–O262": 1.45}, "broken_bonds_angstrom": {"Zr31–O81": 3.01}}, {"eV_higher": 0.85, "net_spin_moment_mu_B": 0, "new_bonds_angstrom": {"Zr31–O262": 2.24, "Hf37–O262": 2.29, "Hf48–O250": 2.48, "O98–Si169": 1.59, "O243–O262": 1.48}, "broken_bonds_angstrom": {"Zr31–O98": 5.69, "Hf37–O98": 4.37, "Zr42–O98": 4.24, "Si169–O242": 2.84}}, {"eV_higher": 1.05, "net_spin_moment_mu_B": 0, "new_bonds_angstrom": {"Zr31–O262": 2.09, "Hf37–O262": 2.21, "Zr42–O262": 2.14, "O83–O98": 1.46}, "broken_bonds_angstrom": {"Zr42–O98": 4.04}}, {"eV_higher": 1.82, "net_spin_moment_mu_B": 2, "new_bonds_angstrom": {"Zr31–O262": 2.04, "Zr32–O81": 2.39, "Hf38–O262": 2.05}, "broken_bonds_angstrom": {"Zr31–O81": 3.23}}]}}, {"charge": "−1", "formation_energy_eV": {"HSE06": 3.8, "HISS": 4.4, "r²SCAN": 2.64}, "in_HSE06": {"net_spin_moment_mu_B": 1, "atoms": [{"atom": "O262", "bonds_angstrom": {"Zr31": 2.112, "Hf37": 2.16, "Zr42": 2.277}, "bond_angles_degrees": [104.5, 125.7, 129.7], "iao_charge": -0.7}, {"atom": "O243", "bonds_angstrom": {"Zr42": 2.009, "Hf46": 2.078}, "bond_angles_degrees": [140.3], "iao_charge": -0.51, "iao_charge_in_the_clean_stack": -0.7}, {"atom": "Zr31", "bonds_angstrom": {"O101": 2.101, "O262": 2.112, "O51": 2.116, "O79": 2.145, "O117": 2.171, "O81": 2.176, "O67": 2.237}, "iao_charge": 1.62, "iao_charge_in_the_clean_stack": 1.62}, {"atom": "O98", "bonds_angstrom": {"Si169": 1.589, "Hf46": 2.093}, "bond_angles_degrees": [94.1], "iao_charge": -0.9, "iao_charge_in_the_clean_stack": -0.81}, {"atom": "Hf37", "bonds_angstrom": {"O121": 2.063, "O83": 2.077, "O80": 2.131, "O262": 2.16, "O107": 2.167, "O66": 2.214, "O118": 2.244}, "iao_charge": 1.54, "iao_charge_in_the_clean_stack": 1.55}, {"atom": "Zr42", "bonds_angstrom": {"O243": 2.009, "O106": 2.066, "O118": 2.137, "O132": 2.156, "O130": 2.175, "O197": 2.241, "O262": 2.277}, "iao_charge": 1.63, "iao_charge_in_the_clean_stack": 1.64}, {"atom": "Si169", "bonds_angstrom": {"O254": 1.587, "O98": 1.589, "O233": 1.644, "O214": 1.645}, "bond_angles_degrees": [96.6, 106.3, 110.3, 110.9, 115.1, 115.7], "iao_charge": 1.73, "iao_charge_in_the_clean_stack": 1.77}, {"atom": "O242", "bonds_angstrom": {"Si154": 1.639, "Zr44": 2.18, "Hf50": 2.232}, "bond_angles_degrees": [107.9, 124.3, 124.9], "iao_charge": -0.88, "iao_charge_in_the_clean_stack": -0.88}], "new_bonds_angstrom": {"Zr31–O262": 2.11, "Hf37–O262": 2.16, "Zr42–O262": 2.28, "O98–Si169": 1.59}, "broken_bonds_angstrom": {"Zr31–O98": 5.64, "Hf37–O98": 4.43, "Zr42–O98": 4.15, "Si169–O242": 2.83}, "largest_move_of_a_host_atom_angstrom": {"within 5 Å": 4.07, "beyond": 0.74}, "hirshfeld_spins": {"O243": 0.62, "O262": 0.31}, "hyperfine_couplings_MHz": [{"atom": "O243", "isotope": "O-17", "isotropic": -44.3, "principal_values": [-254.0, 59.6, 61.6]}, {"atom": "O262", "isotope": "O-17", "isotropic": -69.9, "principal_values": [-181.1, -14.9, -13.7]}, {"atom": "O225", "isotope": "O-17", "isotropic": -1.9, "principal_values": [-7.9, 1.1, 1.2]}, {"atom": "O51", "isotope": "O-17", "isotropic": -2.4, "principal_values": [-7.2, -0.1, 0.0]}], "localised_orbitals": [{"eV": 2.84, "spin": "down", "filling": 0.0, "share_on_the_near_atoms": 0.93, "largest_shares": {"O243": 0.55, "O262": 0.28}}], "included_correction_for_periodic_images_eV": -0.03, "near_atoms_angstrom": {"O262": [-0.26, -0.14, -0.18], "O243": [0.21, -0.48, 1.95], "Hf37": [-0.38, 1.94, -0.73], "Zr31": [0.92, -1.6, -1.15], "Zr42": [-1.75, -0.38, 1.52], "O121": [0.91, 2.2, 0.87], "O117": [2.36, -0.92, 0.33], "O118": [-2.18, 1.47, 0.53], "Hf46": [1.95, 0.63, 1.73], "O83": [1.45, 1.75, -1.68], "O51": [0.34, -0.51, -2.87], "O130": [-1.44, -2.44, 0.9], "O80": [-1.8, 1.17, -2.12], "O106": [-3.23, -0.87, 0.17], "O81": [-0.82, -2.78, -1.71], "O101": [1.24, -3.18, 0.21], "O79": [2.72, -1.1, -2.2], "O107": [-1.01, 3.7, 0.37], "O197": [-2.01, 1.23, 3.07], "O98": [1.29, 1.75, 3.37], "O66": [-0.67, 3.45, -2.33], "O67": [1.56, -3.36, -2.38], "O132": [-3.2, -0.89, 3.03], "O233": [3.6, 1.53, 2.7], "Si169": [2.63, 2.6, 3.48], "O214": [2.54, 3.93, 2.51], "Zr44": [5.26, 1.78, 1.56], "O254": [3.16, 2.87, 4.95], "O242": [5.27, 3.47, 2.93], "Hf50": [4.23, 5.17, 1.93], "Si154": [-5.03, 3.61, 4.21]}}, "change of HSE06's formation energy in a cell of twice the area, eV": 0.11, "higher_forms_without_the_electronic_search": {"HSE06": [{"eV_higher": 0.15, "net_spin_moment_mu_B": 1, "new_bonds_angstrom": {"Zr31–O262": 2.1, "Zr35–O121": 2.38, "Hf37–O262": 2.09, "Zr41–O98": 2.14, "Zr42–O262": 2.34, "Hf46–O262": 2.47}, "broken_bonds_angstrom": {"Zr31–O98": 5.22, "Hf37–O98": 3.25, "Zr42–O98": 3.5, "Hf46–O103": 3.0}}], "r²SCAN": [{"eV_higher": 0.16, "net_spin_moment_mu_B": 1, "new_bonds_angstrom": {"Zr31–O262": 2.1, "Zr35–O121": 2.38, "Hf37–O262": 2.09, "Zr41–O98": 2.15, "Zr42–O262": 2.33, "Hf46–O262": 2.51}, "broken_bonds_angstrom": {"Zr31–O98": 5.2, "Hf37–O98": 3.24, "Zr42–O98": 3.48, "Hf46–O103": 3.01}}, {"eV_higher": 0.57, "net_spin_moment_mu_B": 1, "new_bonds_angstrom": {"Zr22–O262": 2.33, "Zr31–O262": 2.04, "Zr32–O81": 2.38, "Hf38–O262": 2.11}, "broken_bonds_angstrom": {"Zr31–O81": 3.09}}, {"eV_higher": 0.64, "net_spin_moment_mu_B": 1, "new_bonds_angstrom": {"Zr21–O83": 2.67, "Zr31–O262": 2.15, "Hf38–O262": 2.19, "Zr42–O262": 2.16, "Hf49–O106": 2.38}, "broken_bonds_angstrom": {"Zr42–O98": 3.25}}]}}, {"charge": "−2", "formation_energy_eV": {"HSE06": 5.0, "HISS": 6.16, "r²SCAN": 3.16}, "in_HSE06": {"net_spin_moment_mu_B": 0, "atoms": [{"atom": "O262", "bonds_angstrom": {"Zr31": 2.036, "Hf37": 2.093, "Zr42": 2.289}, "bond_angles_degrees": [105.7, 127.1, 127.2], "iao_charge": -0.8}, {"atom": "Zr31", "bonds_angstrom": {"O262": 2.036, "O101": 2.108, "O51": 2.143, "O79": 2.149, "O81": 2.187, "O117": 2.196, "O67": 2.311}, "iao_charge": 1.61, "iao_charge_in_the_clean_stack": 1.62}, {"atom": "O98", "bonds_angstrom": {"Si169": 1.592, "Hf46": 2.057}, "bond_angles_degrees": [97.6], "iao_charge": -0.89, "iao_charge_in_the_clean_stack": -0.81}, {"atom": "Hf37", "bonds_angstrom": {"O121": 2.073, "O83": 2.075, "O262": 2.093, "O80": 2.141, "O107": 2.192, "O118": 2.218, "O66": 2.26}, "iao_charge": 1.53, "iao_charge_in_the_clean_stack": 1.55}, {"atom": "Zr42", "bonds_angstrom": {"O243": 1.927, "O106": 2.138, "O130": 2.17, "O132": 2.184, "O118": 2.189, "O197": 2.253, "O262": 2.289}, "iao_charge": 1.6, "iao_charge_in_the_clean_stack": 1.64}, {"atom": "Hf46", "bonds_angstrom": {"O243": 1.935, "O98": 2.057, "O121": 2.09, "O225": 2.11, "O117": 2.169, "O233": 2.203}, "iao_charge": 1.56, "iao_charge_in_the_clean_stack": 1.56}, {"atom": "O103", "bonds_angstrom": {"Hf40": 2.005, "Zr35": 2.023, "Zr44": 2.134}, "bond_angles_degrees": [108.7, 115.0, 121.4], "iao_charge": -0.74, "iao_charge_in_the_clean_stack": -0.77}, {"atom": "Si169", "bonds_angstrom": {"O98": 1.592, "O254": 1.597, "O233": 1.631, "O214": 1.642}, "bond_angles_degrees": [97.9, 106.7, 111.4, 111.5, 113.1, 114.9], "iao_charge": 1.73, "iao_charge_in_the_clean_stack": 1.77}], "new_bonds_angstrom": {"Zr31–O262": 2.04, "Hf37–O262": 2.09, "Zr42–O262": 2.29, "O98–Si169": 1.59}, "broken_bonds_angstrom": {"Zr31–O98": 5.68, "Hf37–O98": 4.5, "Zr42–O98": 4.11, "Hf46–O103": 2.99, "Si169–O242": 2.76}, "largest_move_of_a_host_atom_angstrom": {"within 5 Å": 4.17, "beyond": 0.76}, "included_correction_for_periodic_images_eV": -0.03, "near_atoms_angstrom": {"O262": [-0.24, -0.1, -0.21], "Hf37": [-0.37, 1.92, -0.73], "Zr31": [0.9, -1.53, -1.11], "Zr42": [-1.67, -0.38, 1.56], "O243": [0.05, -0.56, 2.42], "O117": [2.34, -0.84, 0.39], "O121": [0.87, 2.18, 0.92], "Hf46": [1.59, 0.5, 1.93], "O118": [-2.15, 1.49, 0.53], "O83": [1.47, 1.77, -1.69], "O51": [0.34, -0.49, -2.9], "O130": [-1.42, -2.44, 0.91], "O80": [-1.81, 1.2, -2.13], "O106": [-3.21, -0.86, 0.16], "O81": [-0.82, -2.75, -1.71], "O101": [1.25, -3.13, 0.22], "O79": [2.7, -1.07, -2.18], "O107": [-1.0, 3.73, 0.35], "O197": [-2.12, 1.26, 3.04], "O103": [3.75, 1.32, 0.03], "O98": [1.24, 1.8, 3.48], "O225": [2.63, -1.0, 3.0], "O66": [-0.67, 3.47, -2.34], "Hf40": [4.18, -0.45, -0.81], "O67": [1.57, -3.35, -2.37], "Zr35": [3.2, 2.91, -1.09], "O132": [-3.18, -0.93, 3.04], "O233": [3.46, 1.48, 2.56], "Si169": [2.63, 2.58, 3.43], "O214": [2.52, 3.93, 2.51], "Zr44": [5.2, 1.74, 1.54], "O254": [3.22, 2.81, 4.89]}}, "change of HSE06's formation energy in a cell of twice the area, eV": 0.13, "higher_forms_without_the_electronic_search": {"r²SCAN": [{"eV_higher": 1.22, "net_spin_moment_mu_B": 0, "new_bonds_angstrom": {"Zr22–O262": 2.18, "Zr31–O262": 1.99, "Zr32–O81": 2.12, "Hf38–O262": 2.06}, "broken_bonds_angstrom": {"Zr31–O81": 3.17}}, {"eV_higher": 1.31, "net_spin_moment_mu_B": 0, "new_bonds_angstrom": {"Zr31–O262": 2.05, "Zr35–O121": 2.2, "Hf37–O262": 2.05, "Zr42–O262": 2.32, "Hf46–O262": 2.63, "Hf47–O243": 2.65, "Hf48–O98": 2.47}, "broken_bonds_angstrom": {"Zr31–O98": 4.39, "Hf46–O103": 3.05}}, {"eV_higher": 1.39, "net_spin_moment_mu_B": 0, "new_bonds_angstrom": {"Zr21–O83": 2.59, "Zr31–O262": 2.13, "Zr33–O262": 2.7, "Hf38–O262": 2.13, "Zr42–O262": 2.16, "Hf49–O106": 2.34}, "broken_bonds_angstrom": {"Zr42–O98": 3.26}}, {"eV_higher": 1.6, "net_spin_moment_mu_B": 0, "new_bonds_angstrom": {"Zr22–O262": 2.18, "Zr25–O51": 2.82, "Hf26–O262": 2.18, "Hf27–O51": 2.1, "Zr31–O262": 2.27, "Hf37–O262": 2.28}, "broken_bonds_angstrom": {"Hf26–O51": 3.05}}]}}], "charges_tried_and_not_held": {"HSE06": {"+2": "an electron lay in the stack's own empty states, wholly or in part"}, "r²SCAN": {"+2": "a hole lay in the stack's own filled states, wholly or in part"}}, "agreement_of_the_functionals": {"formation_energies_of_one_sign": "4 of 4"}, "run_times": ["r²SCAN relaxation in our DFT code, 40 runs (261 to 262 atoms): 135 to 2,333 s each on 16 vCPUs (AMD EPYC, AMD EPYC 9755, Intel Xeon, Intel Xeon 6975P-C).", "search of the defect's forms with the learned potential PET-MAD, 2 runs (262 atoms): 351 to 651 s each on 16 vCPUs (AMD EPYC).", "r²SCAN single point with a search for lower states in our DFT code, 5 runs (261 to 262 atoms): 239 to 939 s each on 16 vCPUs (AMD EPYC, AMD EPYC 9755, Intel Xeon, Intel Xeon 6975P-C).", "r²SCAN rough single points on the proposed forms in our DFT code, 8 runs (262 atoms): 175 to 282 s each on 16 vCPUs (AMD EPYC, Intel Xeon).", "relaxations with a learned potential, and not DFT, 7 runs (262 atoms): 8 to 21 s each on one shared H100.", "r²SCAN single point with a search for lower states in our DFT code, 2 runs (262 atoms): 17 to 23 s each on one H100.", "HSE06 relaxation in our DFT code (261 atoms): 552 s on 16 vCPUs (AMD EPYC).", "HSE06 single point with a search for lower states in our DFT code (261 atoms): 51 s on one H200.", "HSE06 relaxation in our DFT code, 12 runs (262 to 523 atoms): 23 to 156 s each on one H100.", "HSE06 single point with a search for lower states in our DFT code, 7 runs (262 atoms): 52 to 256 s each on one H100.", "HISS single point with a search for lower states in our DFT code, 5 runs (261 to 262 atoms): 67 to 76 s each on one H100.", "TASK single point with a search for lower states in our DFT code, 4 runs (262 atoms): 16 to 23 s each on one H100.", "TASK single point with a search for lower states in our DFT code (261 atoms): 261 s on 16 vCPUs (AMD EPYC).", "r²SCAN relaxation in our DFT code (261 atoms): 23 s on one H100.", "HSE06 relaxation in our DFT code (522 atoms): 51 s on one H200."]}